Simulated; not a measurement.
{"formula": "NpAm6O12", "space_group": "R-3", "property": "relaxed structure and formation energy", "method": {"name": "r²SCAN+U (U = 1 eV on Np)", "program": "dft", "known_error": "On 18 oxides and halides of Np and Pu in our tests, each left out of the fit of its elements' energies, it missed measured formation enthalpies by 0.04 eV per atom on average, but, partly against estimated enthalpies, it put some halides 0.05 to 0.27 too low."}, "notes": ["DFT took every step of the relaxation. No distortion of lower symmetry was looked for, except any that an order of spins or orbitals brings, so the crystal may be unstable against one.", "The values with spin–orbit coupling rest on a further run, with no atom moved and the spins started along c. All the others leave it out.", "The hull is built from a list of measured and predicted phases of these elements, in the same method. Most of those were relaxed by a learned potential and then loosely by DFT, which in a few left the potential's cell as it was.", "The energies of the metals with a U, and of O₂, F₂ and Cl₂, each have a shift that is fitted to measured formation enthalpies.", "The density takes Am's mass number as 243.", "The states at the Fermi level are averaged over about 0.1 eV.", "A label such as O1 counts that element's sites, in the structure's order.", "The formation energy is relative to Np's fitted energy, distorted double hcp Am (antiferromagnetic in r²SCAN, unlike the real metal) and O₂'s fitted energy.", "Our list of phases has no other structure of this formula, so none was compared.", "Nearly all the compounds of Am from which the hull is built are copies of like elements' compounds, so a missing competing phase is likelier than usual.", "A partly filled 5f shell has several states in r²SCAN, and a calculation can end in one that is up to 0.1 eV per atom above the lowest, with another gap and another ranking of the magnetic orders. In our tests against measurement, r²SCAN bound trivalent americium too weakly, by about 0.8 eV for each Am atom, and tetravalent by 0.4. So it can make americium divalent where it really isn't.", "The moments on neptunium and americium are the spins alone, without the orbital moment, which opposes the spin and is usually as large or larger. The real moments on neptunium and americium, and their order, may be quite different, or they may vanish.", "The formation energy isn't corrected for spin–orbit coupling.", "r²SCAN+U can choose the wrong magnetic order, or give one to a crystal that really has none."], "caution": "Some of these results are doubtful; see the notes after them.", "structure": {"cell": {"a": 10.151, "c": 9.633}, "sites": [["Np", "3a", 0, 0, 0], ["Am", "18f", 0.046, 0.2552, 0.6519], ["O", "18f", 0.0325, 0.2239, 0.4], ["O", "18f", 0.0409, 0.2038, 0.892]], "relaxed_in": "r²SCAN+U (U = 1 eV on Np)", "before_relaxation": {"source": "a guess, made by putting other elements into another crystal's structure, with its cell estimated from like compounds, by learned potentials and a fit to DFT's volumes", "space_group": "R-3", "cell": {"a": 10.186, "c": 9.689}, "sites": [["Np", "3a", 0, 0, 0], ["Am", "18f", 0.041, 0.2533, 0.6423], ["O", "18f", 0.0335, 0.2231, 0.4006], ["O", "18f", 0.0383, 0.1919, 0.8895]]}}, "values": {"formation_energy_eV_per_atom": -3.368, "energy_above_hull_meV_per_atom": 0, "band_gap_eV": 0.0, "states_at_fermi_level_per_eV_per_atom": 0.47, "unenhanced_sommerfeld_coefficient_mJ_per_K2_per_mol_of_atoms": 1.11, "density_g_per_cm3": 10.94, "volume_Å3_per_atom": 15.08, "magnetic_order": "ferromagnetic", "kind_of_order_is_decided_in_this_method": true, "net_moment_μB_per_formula_unit": 37.0, "band_gap_with_spin_orbit_eV": 0.0, "states_at_fermi_level_with_spin_orbit_per_eV_per_atom": 0.6, "dimensions_of_bonding": 3, "is_polar": false, "nearest_neighbours_Å": {"Np–O": 2.16, "Am–O": 2.26}, "neighbours": {"Np": "6 O at 2.16 Å [NpO₆ octahedron, angles 81 to 99°]", "Am": "7 O at 2.26 to 2.61 Å", "O1": "4 Am at 2.26 to 2.44 Å", "O2": "1 Np at 2.16 Å and 3 Am (1 at 2.37, 1 at 2.40 and 1 at 2.61 Å)"}, "shortest_distances_of_other_pairs_Å": {"Np–Am": 3.71, "Am–Am": 3.72}, "lowest_mixture_of_other_formulas": [{"formula": "Am7O12", "space_group": "R-3", "share_of_atoms": 0.667, "formation_energy_eV_per_atom": -3.3, "structure_is_by_analogy": true}, {"formula": "Am2O3", "space_group": "Ia-3", "share_of_atoms": 0.175, "formation_energy_eV_per_atom": -3.304}, {"formula": "NpO2", "space_group": "Fm-3m", "share_of_atoms": 0.158, "formation_energy_eV_per_atom": -3.662, "structure_is_from": "the Materials Project"}], "energy_above_that_mixture_meV_per_atom": -10}, "notes_on_the_results": {"notes": ["Through its 6 O, Np shares edges with 6 Am, and corners with 6 Am. Through its 7 O, Am shares edges with 1 Np and 8 Am, and corners with 1 Np and 2 Am.", "The relaxed crystal is itself among the listed phases, one built by analogy with a form of Sm₆NpO₁₂.", "Neptunium and americium have no stable isotopes, so this crystal is radioactive.", "A distortion to a lower symmetry strains the crystal by up to 0.2% and shifts atoms by up to 0.02 Å, which is averaged out in the structure that is given. Before that averaging, 1/3 of Am has 7 O at 2.26 to 2.62 Å, 1/3 has 7 O at 2.26 to 2.60 Å and 1/3 has 7 O at 2.26 to 2.62 Å.", "Occupations of the f shells' natural orbitals, out of 1 for each spin, with U = 1 eV on Np: Np, majority 0.99 × 2, 0.36, 0.31, 0.20, 0.12, 0.09 and minority 0.18, 0.14 × 2, 0.08, 0.06, 0.04, 0.00. These 5f orbitals are found without spin–orbit coupling, which would mix them, so the real states are combinations of them.", "The electrons with a U may settle in several states, and this is the lowest that a search found in this cell. The orbitals with a U have less symmetry than the starting structure, and the atoms were free to follow.", "r²SCAN puts the filled 5f levels of americium too high and the empty ones too low, which can close a gap, and then makes its magnetic order unreliable. Such salts are usually insulators, so the real crystal may well have a gap."]}, "run_times": {"relaxation_and_ground_state": ["r²SCAN+U single point, 8 runs (19 atoms, spin-polarised): from 73 s to 5.2 min (both of those: 54 k-points) on 4 vCPUs (Intel Xeon), summing to 20 min.", "r²SCAN+U single point, 29 runs (spin-polarised): from 23 s (38 atoms, 3×3×3 k-mesh, light settings) to 6.5 min (38 atoms, 32 k-points, light settings) on 16 vCPUs, summing to 61 min.", "r²SCAN+U single point, 3 runs (38 atoms, spin-polarised): from 14 min (6×6×6 k-mesh) to 38 min (216 k-points) on 32 vCPUs (Intel Xeon), summing to 79 min.", "r²SCAN+U search for the lowest filling of the orbitals, 2 runs (spin-polarised, light settings): 4.2 min (38 atoms, 6 k-points) and 14 min (19 atoms, 3×3×3 k-mesh) on 4 vCPUs (Intel Xeon).", "r²SCAN+U relaxation, 4 runs (spin-polarised): from 3.3 min (19 atoms, 162 k-points, 7 steps) to 2.5 h (38 atoms, 81 k-points, 23 steps) on 16 vCPUs, summing to 3.3 h.", "r²SCAN+U relaxation, 2 runs (38 atoms, 216 k-points, spin-polarised, 10 steps): 2.2 to 2.3 h each on 32 vCPUs (Intel Xeon).", "r²SCAN+U single point with band energies, 3 runs (19 atoms, 360 k-points, spin-polarised): from 6.4 min (bands at 227 k-points) to 9.1 min (bands at 62 k-points) on 16 vCPUs (Intel Xeon), summing to 23 min.", "r²SCAN+U single point with density of states (19 atoms, 75 k-points, 600-point k-mesh for the density of states, spin-polarised): 4.4 min on 16 vCPUs (Intel Xeon).", "r²SCAN+U+SOC single point with density of states (19 atoms, 75 k-points, 600-point k-mesh for the density of states): 35 min on 16 vCPUs (Intel Xeon).", "Together these used 272 vCPU-hours."]}}